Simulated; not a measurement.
{"material": "Ta₂B on AlGaN₂(000-1)", "family": "contacts to nitride semiconductors", "design": {"semiconductor": "AlGaN2", "face": "(000-1)", "contact": "Ta2B"}, "name": "Ta₂B on AlGaN₂(000-1)", "semiconductor": "AlGaN2", "semiconductor_face": "(000-1)", "contact": "Ta2B", "contact_structure": "relaxed from COD 1511330", "contact_space_group": "I4/mcm", "spin": "none, so any magnetic order is left out", "terminating_element": null, "segregated_element": null, "method": "Periodic cells of alternating semiconductor and contact, each with two interfaces and its own orientation of the contact, which takes the strain. The learned potential PET-MAD chose each cell's endings and arrangement. Our DFT code then relaxed all but the semiconductor's middle in r²SCAN (PAW, 480 eV). A barrier joins r²SCAN's Fermi level to the bulk's HSE06 band edges through the electrostatic potential in that middle, with spin–orbit coupling in the valence edge. It is the named face's, and the interface energy is the mean of that face's and the opposite one's. The interface energy is against the bulk semiconductor and the strained contact, whose strain energy is the learned potential's, at the chemical potentials given, which are in the middle of any range that is left free, and against the pure element for any added atoms. That with no reservoir has each cell at the potentials that favour it least, of those that the two crystals allow with the difference between the two mixed elements held as given. A relaxation has settled once its forces are under 0.12 eV/Å and the next step promises under 0.03 eV, or once they are under 0.35 eV/Å and two steps have gained under 0.03 eV.", "check_against_measurements": {"summary": "This method failed its comparison with measurements on such contacts. Against published electron barriers of 13 contacts on GaN and AlN, it was 1.16 eV off (root mean square), though studies of n-type and p-type layers differ by more than that among themselves. Within one study, the difference between two contacts was 1.00 eV off, which is worse than the 0.42 eV of predicting none. AlGaN₂, BN, most compounds and interface energies are unchecked. That comparison came before the search was made to favour stoichiometric faces, and a rerun of most of its cases was still worse than predicting none. The calculated gaps of GaN and AlN are 3.15 and 5.61 eV, against a measured 3.43 (Liu et al., MRS Proceedings) and 6.02 (Physical Review B 82, 075208, 2010). So these values are this method's, and aren't known to be a real contact's.", "properties": {}}, "notes": ["with one cell, the barrier is that of the arrangement found, and another search could give a different one", "across this face the ordered alloy is a stack of pure planes, and each face is tried with only three of its four endings, so which parent compound's layer the contact meets, and a surplus of up to a plane, needn't be a preference", "on this polar face the barrier is rough, as the potential's slope in the semiconductor's middle is followed in a straight line to the face", "every interface is clean and at 0 K; the search lets the outer 3 to 4 Å of each crystal mix, which for a reactive metal can take up most or all of the contact, as that may be only 11 Å thick", "the search is short and can miss the lowest arrangement, and the barriers have no image lowering or band bending", "the k-mesh is shifted to leave out the zone's centre, so states at a band's very edge aren't sampled; a negative barrier means that the Fermi level lies in the band, and its size is rough", "VASP supplied the band edges' small steps from the k-mesh to the true extrema, and the spin–orbit shift", "the two mixed elements' chemical potentials differ as the energies of formation of AlN and GaN do, or as nearly as the contact allows", "in choosing the cells, any more or less N than a stoichiometric face has was priced at whichever end of the semiconductor's range of chemical potentials favours it least", "AlGaN₂ is an ordered crystal, which stands for the alloy with equal parts", "the search could add or remove outer atoms, so the element that meets the contact needn't be the one that usually ends this face"], "caution": "Some of these results are doubtful; see the notes after them.", "electron_barrier_eV": 0.88, "hole_barrier_eV": 3.3, "hse06_band_gap_eV": 4.18, "interface_energy_J_per_m2": 1.56, "interface_energy_with_no_reservoir_J_per_m2": 2.69, "values_are": "means over the cells", "cells_without_a_result": 0, "barrier_standard_error_eV": 0.27, "barrier_standard_error_is": "from the 0.27 eV by which such a contact's cells usually scatter", "chemical_potentials_against_the_elements_eV": {"Al": -2.6, "Ga": -0.65, "N": -0.65, "Ta": -0.44, "B": -0.88}, "cells": [{"contact_face": "(110)", "contact_strains_percent": [1.7, -1.2], "area_angstrom2": 60.0, "formula": "Al28B18Ga28N63Ta45", "electron_barrier_eV": 0.88, "hole_barrier_eV": 3.3, "interface_energy_J_per_m2": 1.56, "rough_electron_barrier_at_the_opposite_face_eV": 1.6, "k_mesh": [4, 4, 1], "largest_force_eV_per_angstrom": 0.08, "relaxation_settled": true, "thickest_mixed_layer_angstrom": 1.1, "contact_atoms": 63, "contact_atoms_over_3.6_angstrom_from_the_semiconductors": 39, "structure_from_the_learned_potential": {"lattice_angstrom": [[6.291, 5.448, 0.0], [-7.864, 2.724, 0.0], [-2.124, 1.424, 36.204]], "species": ["Ta", "Ta", "Ta", "Ta", "Ta", "Ta", "Ta", "Ta", "Ta", "N", "N", "Ta", "N", "N", "N", "N", "N", "Ta", "Ta", "Ga", "Ga", "N", "Ga", "N", "N", "N", "N", "N", "Ga", "Ga", "N", "Ga", "Ga", "Al", "Al", "Al", "Al", "Al", "Al", "Al", "N", "N", "N", "N", "N", "N", "N", "Ga", "Ga", "Ga", "Ga", "Ga", "Ga", "Ga", "N", "N", "N", "N", "N", "N", "N", "Al", "Al", "Al", "Al", "Al", "Al", "Al", "N", "N", "N", "N", "N", "N", "N", "Ga", "Ga", "Ga", "Ga", "Ga", "Ga", "Ga", "N", "N", "N", "N", "N", "N", "N", "Al", "Al", "Al", "Al", "Al", "Al", "Al", "N", "N", "N", "N", "N", "N", "N", "Ga", "Ga", "Ga", "Ga", "Ga", "Ga", "Ga", "N", "N", "N", "N", "N", "N", "N", "Al", "Al", "Al", "Al", "Al", "Al", "Al", "N", "N", "N", "N", "N", "N", "N", "Ta", "Ta", "Ta", "Ta", "Ta", "Ta", "Ta", "Ta", "Ta", "B", "B", "B", "B", "B", "B", "Ta", "Ta", "Ta", "Ta", "Ta", "Ta", "Ta", "Ta", "Ta", "Ta", "Ta", "Ta", "B", "B", "B", "B", "B", "B", "Ta", "Ta", "Ta", "Ta", "Ta", "Ta", "Ta", "Ta", "Ta", "Ta", "Ta", "Ta", "B", "B", "B", "B", "B", "B"], "cartesian_positions_angstrom": [[-4.378, 5.413, -12.955], [-1.303, 1.797, -12.921], [0.312, 6.231, -12.885], [-6.416, 3.574, -11.989], [2.934, 5.27, -11.592], [-2.231, 7.363, -11.462], [0.798, 3.362, -11.501], [-4.007, 2.573, -11.512], [-1.812, 4.492, -11.509], [-0.282, 1.304, -11.051], [0.167, 7.307, -11.027], [-4.291, 5.419, -10.3], [2.138, 4.077, -9.927], [-0.495, 3.725, -9.857], [2.505, 6.577, -9.893], [-1.996, 6.068, -9.95], [-3.194, 3.694, -9.935], [-1.818, 2.023, -10.007], [0.499, 5.591, -10.031], [-1.634, 6.346, -8.032], [-0.049, 3.593, -7.92], [0.06, 5.484, -7.465], [-3.193, 3.707, -7.935], [-1.638, 2.71, -7.313], [-1.453, 8.122, -7.315], [-3.178, 5.489, -7.263], [1.482, 2.7, -7.243], [-4.718, 2.783, -7.274], [-6.243, 3.678, -8.112], [3.011, 3.652, -7.866], [3.172, 5.406, -7.164], [-1.513, 0.762, -7.832], [1.792, 6.465, -7.885], [-4.723, 2.745, -5.368], [-3.148, 5.454, -5.359], [-1.59, 2.72, -5.379], [0.014, 5.462, -5.442], [0.043, -0.016, -5.387], [1.549, 2.712, -5.35], [3.151, 5.434, -5.3], [-6.289, 3.631, -4.805], [3.132, 3.614, -4.801], [-3.146, 3.634, -4.821], [-1.556, 6.345, -4.847], [-1.547, 0.9, -4.832], [-0.019, 3.651, -4.855], [1.567, 6.364, -4.836], [-6.291, 3.632, -2.846], [3.145, 3.632, -2.846], [-3.145, 3.632, -2.846], [-1.573, 6.356, -2.846], [-1.573, 0.908, -2.846], [0.0, 3.632, -2.846], [1.573, 6.356, -2.846], [-4.718, 2.724, -2.178], [-3.145, 5.448, -2.178], [-1.573, 2.724, -2.178], [0.0, 5.448, -2.178], [0.0, 0.0, -2.178], [1.573, 2.724, -2.178], [3.145, 5.448, -2.178], [-4.718, 2.724, -0.286], [-3.145, 5.448, -0.286], [-1.573, 2.724, -0.286], [0.0, 5.448, -0.286], [0.0, 0.0, -0.286], [1.573, 2.724, -0.286], [3.145, 5.448, -0.286], [-6.291, 3.632, 0.286], [3.145, 3.632, 0.286], [-3.145, 3.632, 0.286], [-1.573, 6.356, 0.286], [-1.573, 0.908, 0.286], [0.0, 3.632, 0.286], [1.573, 6.356, 0.286], [-6.291, 3.632, 2.252], [3.145, 3.632, 2.252], [-3.145, 3.632, 2.252], [-1.573, 6.356, 2.252], [-1.573, 0.908, 2.252], [0.0, 3.632, 2.252], [1.573, 6.356, 2.252], [-4.718, 2.724, 2.919], [-3.145, 5.448, 2.919], [-1.573, 2.724, 2.919], [0.0, 5.448, 2.919], [0.0, 0.0, 2.919], [1.573, 2.724, 2.919], [3.145, 5.448, 2.919], [-4.713, 2.719, 4.798], [-3.142, 5.442, 4.802], [-1.579, 2.725, 4.798], [0.005, 5.454, 4.802], [-0.005, 0.001, 4.802], [1.574, 2.724, 4.8], [3.15, 5.455, 4.798], [-6.286, 3.622, 5.378], [3.152, 3.64, 5.377], [-3.15, 3.623, 5.421], [-1.573, 6.355, 5.393], [-1.578, 0.917, 5.416], [-0.01, 3.633, 5.377], [1.583, 6.358, 5.418], [-0.023, 3.64, 7.305], [-6.284, 3.61, 7.306], [3.163, 3.649, 7.306], [-1.575, 6.356, 7.334], [-1.587, 0.934, 7.369], [1.6, 6.36, 7.372], [-3.159, 3.61, 7.376], [1.572, 2.725, 7.908], [0.014, 5.452, 8.004], [-0.01, 0.013, 8.001], [-3.152, 5.436, 8.014], [3.163, 5.429, 8.1], [-1.563, 2.751, 8.106], [-4.745, 2.722, 8.112], [1.57, 2.725, 9.718], [-0.025, 0.03, 9.848], [0.04, 5.454, 9.851], [-3.162, 5.417, 9.864], [3.183, 5.346, 9.996], [-1.499, 2.807, 10.005], [-4.826, 2.746, 10.013], [-1.57, 6.358, 10.363], [3.122, 3.477, 10.55], [0.145, 3.698, 10.55], [-6.426, 3.73, 10.555], [-1.588, 0.969, 10.589], [1.64, 6.333, 10.59], [-3.188, 3.587, 10.6], [-3.115, 1.783, 12.302], [1.612, 2.731, 12.378], [-1.554, 6.364, 12.41], [-0.505, 0.898, 12.52], [1.072, 5.472, 12.528], [-3.6, 4.493, 12.547], [3.711, 4.463, 13.624], [-0.995, 3.55, 13.638], [-5.722, 2.663, 13.649], [-2.062, 1.282, 14.378], [2.379, 6.387, 14.385], [0.816, 1.835, 14.41], [-5.194, 4.926, 14.412], [-0.469, 5.818, 14.448], [-2.347, 5.461, 14.453], [-3.38, 3.22, 15.065], [1.335, 4.124, 15.074], [-1.823, 7.777, 15.085], [3.442, 5.877, 16.511], [-1.275, 4.964, 16.53], [-5.991, 4.06, 16.518], [0.824, 6.782, 16.361], [-3.896, 5.874, 16.352], [-0.75, 2.241, 16.353], [-3.36, 3.081, 17.806], [-1.786, 7.622, 17.816], [1.364, 3.995, 17.805], [-1.551, 1.378, 18.491], [0.019, 5.922, 18.49], [-4.694, 5.013, 18.482], [1.886, 6.277, 18.486], [-2.834, 5.374, 18.485], [0.311, 1.736, 18.491], [3.694, 4.581, 19.174], [-1.025, 3.674, 19.148], [-5.743, 2.762, 19.17], [-0.492, 0.888, 20.624], [1.088, 5.419, 20.607], [-3.635, 4.511, 20.601], [-3.125, 1.79, 20.448], [-1.539, 6.328, 20.477], [1.628, 2.7, 20.438], [-1.016, 3.562, 21.82], [-5.734, 2.593, 21.915], [3.737, 4.43, 21.932], [0.873, 1.845, 22.488], [2.377, 6.379, 22.588], [-2.373, 5.43, 22.606], [-2.071, 1.277, 22.512], [-0.471, 5.796, 22.613], [-5.161, 4.9, 22.594]]}, "structure_relaxed_in_r2scan": {"lattice_angstrom": [[6.291, 5.448, 0.0], [-7.864, 2.724, 0.0], [-2.014, 1.444, 36.255]], "species": ["Ta", "Ta", "Ta", "Ta", "Ta", "Ta", "Ta", "Ta", "Ta", "N", "N", "Ta", "N", "N", "N", "N", "N", "Ta", "Ta", "Ga", "Ga", "N", "Ga", "N", "N", "N", "N", "N", "Ga", "Ga", "N", "Ga", "Ga", "Al", "Al", "Al", "Al", "Al", "Al", "Al", "N", "N", "N", "N", "N", "N", "N", "Ga", "Ga", "Ga", "Ga", "Ga", "Ga", "Ga", "N", "N", "N", "N", "N", "N", "N", "Al", "Al", "Al", "Al", "Al", "Al", "Al", "N", "N", "N", "N", "N", "N", "N", "Ga", "Ga", "Ga", "Ga", "Ga", "Ga", "Ga", "N", "N", "N", "N", "N", "N", "N", "Al", "Al", "Al", "Al", "Al", "Al", "Al", "N", "N", "N", "N", "N", "N", "N", "Ga", "Ga", "Ga", "Ga", "Ga", "Ga", "Ga", "N", "N", "N", "N", "N", "N", "N", "Al", "Al", "Al", "Al", "Al", "Al", "Al", "N", "N", "N", "N", "N", "N", "N", "Ta", "Ta", "Ta", "Ta", "Ta", "Ta", "Ta", "Ta", "Ta", "B", "B", "B", "B", "B", "B", "Ta", "Ta", "Ta", "Ta", "Ta", "Ta", "Ta", "Ta", "Ta", "Ta", "Ta", "Ta", "B", "B", "B", "B", "B", "B", "Ta", "Ta", "Ta", "Ta", "Ta", "Ta", "Ta", "Ta", "Ta", "Ta", "Ta", "Ta", "B", "B", "B", "B", "B", "B"], "cartesian_positions_angstrom": [[-4.463, 5.408, -12.97], [-1.402, 1.812, -12.958], [0.235, 6.226, -12.913], [-6.513, 3.545, -12.036], [2.866, 5.27, -11.612], [-2.345, 7.357, -11.455], [0.748, 3.384, -11.556], [-4.056, 2.588, -11.575], [-1.874, 4.502, -11.572], [-0.368, 1.287, -11.111], [0.2, 7.343, -11.021], [-4.388, 5.388, -10.336], [2.087, 4.084, -9.94], [-0.556, 3.699, -9.89], [2.494, 6.564, -9.96], [-2.015, 6.075, -9.962], [-3.256, 3.68, -9.964], [-1.877, 2.023, -10.035], [0.427, 5.571, -10.061], [-1.637, 6.366, -8.034], [-0.05, 3.574, -7.943], [0.058, 5.481, -7.485], [-3.191, 3.704, -7.942], [-1.638, 2.716, -7.298], [-1.429, 8.132, -7.306], [-3.158, 5.482, -7.238], [1.477, 2.722, -7.208], [-4.704, 2.763, -7.27], [-6.195, 3.724, -8.187], [3.021, 3.625, -7.864], [3.182, 5.397, -7.181], [-1.487, 0.732, -7.907], [1.804, 6.455, -7.921], [-4.725, 2.741, -5.386], [-3.142, 5.451, -5.358], [-1.592, 2.717, -5.395], [0.015, 5.461, -5.46], [0.046, -0.007, -5.412], [1.545, 2.716, -5.351], [3.159, 5.436, -5.326], [-6.285, 3.634, -4.785], [3.139, 3.618, -4.784], [-3.149, 3.631, -4.798], [-1.552, 6.351, -4.827], [-1.545, 0.901, -4.809], [-0.023, 3.655, -4.827], [1.57, 6.36, -4.821], [-6.291, 3.632, -2.846], [3.145, 3.632, -2.846], [-3.145, 3.632, -2.846], [-1.573, 6.356, -2.846], [-1.573, 0.908, -2.846], [0.0, 3.632, -2.846], [1.573, 6.356, -2.846], [-4.718, 2.724, -2.178], [-3.145, 5.448, -2.178], [-1.573, 2.724, -2.178], [0.0, 5.448, -2.178], [0.0, 0.0, -2.178], [1.573, 2.724, -2.178], [3.145, 5.448, -2.178], [-4.718, 2.724, -0.286], [-3.145, 5.448, -0.286], [-1.573, 2.724, -0.286], [0.0, 5.448, -0.286], [0.0, 0.0, -0.286], [1.573, 2.724, -0.286], [3.145, 5.448, -0.286], [-6.291, 3.632, 0.286], [3.145, 3.632, 0.286], [-3.145, 3.632, 0.286], [-1.573, 6.356, 0.286], [-1.573, 0.908, 0.286], [0.0, 3.632, 0.286], [1.573, 6.356, 0.286], [-6.291, 3.632, 2.252], [3.145, 3.632, 2.252], [-3.145, 3.632, 2.252], [-1.573, 6.356, 2.252], [-1.573, 0.908, 2.252], [0.0, 3.632, 2.252], [1.573, 6.356, 2.252], [-4.718, 2.724, 2.919], [-3.145, 5.448, 2.919], [-1.573, 2.724, 2.919], [0.0, 5.448, 2.919], [0.0, 0.0, 2.919], [1.573, 2.724, 2.919], [3.145, 5.448, 2.919], [-4.72, 2.716, 4.805], [-3.148, 5.441, 4.81], [-1.585, 2.724, 4.806], [-0.001, 5.453, 4.81], [-0.011, -0.001, 4.809], [1.568, 2.723, 4.812], [3.144, 5.453, 4.806], [-6.293, 3.618, 5.371], [3.148, 3.639, 5.371], [-3.157, 3.622, 5.41], [-1.578, 6.355, 5.386], [-1.582, 0.915, 5.406], [-0.017, 3.635, 5.369], [1.577, 6.356, 5.411], [-0.035, 3.64, 7.315], [-6.297, 3.602, 7.317], [3.153, 3.645, 7.318], [-1.583, 6.353, 7.341], [-1.598, 0.929, 7.373], [1.59, 6.36, 7.382], [-3.172, 3.604, 7.38], [1.558, 2.718, 7.866], [0.002, 5.454, 7.99], [-0.024, 0.005, 7.989], [-3.156, 5.431, 7.987], [3.152, 5.432, 8.079], [-1.578, 2.742, 8.078], [-4.754, 2.719, 8.098], [1.545, 2.719, 9.699], [-0.04, 0.026, 9.859], [0.02, 5.438, 9.863], [-3.185, 5.419, 9.858], [3.158, 5.336, 10.003], [-1.507, 2.794, 10.001], [-4.837, 2.748, 10.034], [-1.591, 6.351, 10.359], [3.088, 3.477, 10.462], [0.128, 3.673, 10.481], [-6.437, 3.734, 10.51], [-1.599, 0.957, 10.597], [1.614, 6.33, 10.59], [-3.188, 3.595, 10.585], [-3.093, 1.748, 12.336], [1.672, 2.72, 12.383], [-1.547, 6.361, 12.409], [-0.465, 0.907, 12.531], [1.108, 5.455, 12.548], [-3.574, 4.433, 12.552], [3.726, 4.445, 13.671], [-0.97, 3.561, 13.669], [-5.688, 2.67, 13.683], [-2.006, 1.283, 14.402], [2.381, 6.371, 14.418], [0.832, 1.843, 14.433], [-5.137, 4.925, 14.444], [-0.42, 5.822, 14.46], [-2.354, 5.449, 14.468], [-3.349, 3.204, 15.115], [1.359, 4.113, 15.122], [-1.79, 7.755, 15.116], [3.468, 5.88, 16.522], [-1.249, 4.974, 16.532], [-5.975, 4.064, 16.528], [0.847, 6.793, 16.391], [-3.871, 5.881, 16.394], [-0.73, 2.248, 16.37], [-3.341, 3.095, 17.826], [-1.772, 7.642, 17.829], [1.386, 4.01, 17.824], [-1.56, 1.391, 18.505], [0.013, 5.932, 18.51], [-4.7, 5.021, 18.495], [1.936, 6.298, 18.504], [-2.785, 5.392, 18.504], [0.353, 1.76, 18.505], [3.714, 4.586, 19.205], [-1.003, 3.686, 19.165], [-5.727, 2.764, 19.185], [-0.472, 0.899, 20.638], [1.106, 5.432, 20.613], [-3.617, 4.527, 20.614], [-3.108, 1.799, 20.473], [-1.52, 6.347, 20.493], [1.648, 2.716, 20.454], [-1.0, 3.585, 21.842], [-5.71, 2.631, 21.917], [3.77, 4.454, 21.971], [0.863, 1.873, 22.494], [2.382, 6.409, 22.626], [-2.362, 5.446, 22.614], [-2.038, 1.298, 22.532], [-0.433, 5.816, 22.617], [-5.128, 4.93, 22.606]]}}], "notes_on_the_results": {"notes": ["in cell 1 the two interfaces together hold much more N than the semiconductor's formula gives, as the search could add and remove atoms; a real contact with less N to draw on could have another barrier", "the search could add or remove atoms at the chemical potentials given, as if from a reservoir, and the interface energy includes what that gained; had the two crystals been their only source, with pure elements left over or the alloy's proportions shifted, the same cells would give 2.69 J/m², or less if those elements reacted in turn"]}, "run_times": ["structure search with the learned potential PET-MAD, 4 runs (129 to 184 atoms): 457 to 888 s each on 16 vCPUs (Intel Xeon).", "r²SCAN relaxation in our DFT code (182 atoms): 340 s on 16 vCPUs (Intel Xeon).", "r²SCAN single point in our DFT code (182 atoms): 1,266 s on 16 vCPUs (Intel Xeon)."]}